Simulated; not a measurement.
{"formula": "Ba4GeSeBr2", "space_group": "P2/m", "property": "band gap", "method": {"name": "HSE06, without phonons or spin–orbit coupling, but for the values that name the coupling", "program": "dft", "known_error": "In our tests on 27 semiconductors to which it gave under 1 eV, HSE06 missed the measured gap by 0.2 eV on average."}, "notes": ["The change that spin–orbit coupling makes to the gap is from HSE06 made self-consistent with it."], "caution": "Some of these results are doubtful; see the notes after them.", "structure": {"cell": {"a": 8.243, "b": 4.789, "c": 8.23, "beta": 109.69}, "sites": [["Ba", "2m", 0.2501, 0, 0.7774], ["Ba", "2n", 0.236, 0.5, 0.2261], ["Ge", "1a", 0, 0, 0], ["Se", "1e", 0.5, 0.5, 0], ["Br", "1f", 0, 0.5, 0.5], ["Br", "1g", 0.5, 0, 0.5]], "relaxed_in": "r²SCAN+rVV10", "starting_structure": "a calculated one from the Alexandria database"}, "values": {"band_gap_eV": 0.22, "gap_type": "direct", "valence_top_at": "Γ", "conduction_bottom_at": "Γ", "least_direct_gap_eV": 0.22, "band_gap_with_spin_orbit_eV": 0.21, "least_direct_gap_with_spin_orbit_eV": 0.21}, "ground_state": {"method": "r²SCAN+rVV10", "program": "dft", "energy_above_hull_meV_per_atom": 11, "band_gap_eV": 0.0, "magnetic_order": "none"}, "notes_on_the_results": {"notes": ["In so narrow a gap the coupling may have inverted the bands, which this calculation doesn't check.", "The remaining notes are on the crystal's structure and ground state.", "The ground state's bands, in r²SCAN+rVV10, touch or overlap only slightly, and that functional can close a real gap."]}, "run_times": {"this_property": ["HSE06 single point with band energies, 8 runs (8 atoms): from 22 s to 46 s (both of those: 45 k-points, bands at 7 k-points) on 16 vCPUs (Intel Xeon), summing to 4.0 min.", "r²SCAN+SOC single point with band energies (8 atoms, 96 k-points, with a search for the band edges over many further k-points): 31 s on 16 vCPUs (AMD EPYC).", "HSE06+SOC single point with band energies, 3 runs (8 atoms, 45 k-points): from 4.2 min (bands at 1 k-point) to 7.5 min (bands at 7 k-points) on 16 vCPUs (Intel Xeon), summing to 16 min.", "r²SCAN single point (8 atoms, 32 k-points): 9 s on 4 vCPUs (Intel Xeon).", "r²SCAN single point (8 atoms, 288 k-points): 16 s on 16 vCPUs (Intel Xeon).", "r²SCAN single point with band energies (8 atoms, 144 k-points, bands at 236 k-points): 30 s on 16 vCPUs (Intel Xeon).", "r²SCAN single point with band energies (8 atoms, 144 k-points, bands at 37 k-points): 31 s on 4 vCPUs (Intel Xeon).", "Together these used 5.8 vCPU-hours."]}}